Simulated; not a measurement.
{"material": "Fd-3m YRh₂(111) on Pm-3m Cu₃Au(111)", "family": "joints between two conductors", "design": {"substrate": "Cu3Au", "film": "YRh2", "fit": 1}, "method": "One abrupt interface between two stoichiometric slabs in vacuum, at 0 K, with the film strained to the substrate. Indices are on the axes of each space group's standard setting. Each crystal was relaxed beforehand in r²SCAN+rVV10 in VASP. The learned potential PET-MAD ranked its faces and endings, and with D3 chose the arrangement, and but for magnetic metals and some other magnets set the film's thinning and inner displacements and each slab's far face, which DFT holds as they are. r²SCAN+rVV10 in our DFT code (PAW, 480 eV, dipole correction) relaxed up to 6 Å on each side of the interface, and the same atoms of each slab alone, for up to three pairs of endings. The values are those of the pair with the highest work of separation less the cost of its two cuts, which is the potential's less what the bare slabs gain in DFT.", "check_against_measurements": {"summary": "The works were compared with published values for 30 pairs. The 6 pairs of solid elements, whose values rest on estimated surface energies, were 0.27 J/m² off (root mean square), but the 24 of a metal on a carbide, nitride or boride, mostly measured as liquid drops and then raised by 28% (the median by which the solid metals' calculated surface energies exceed their liquids' measured surface tensions), were 1.3 J/m² too high on average, and their differences hardly beat predicting none (1.15 against 1.26 J/m²). The work functions of 41 faces, nearly all of elements, were 0.31 eV off, and 0.11 eV too low on average. Works between other compounds, and the distance, are unchecked. About a fifth of the library was added after this comparison: most of its magnets, ordered alloys and semimetals, every crystal of over 24 atoms, and those with Pr, Nd or a noble gas.", "properties": {"work of separation": {"bar": "missed, with an error in a change of 1.18 J/m², against a bar of 0.45 and 1.44 for predicting no change", "least_change_taken_as_resolved": "1.45 J/m²"}, "contact potential": {"bar": "missed, with an error in a change of 0.41 eV, against a bar of 0.30 and 0.82 for predicting no change", "least_change_taken_as_resolved": "0.45 eV"}}}, "warnings": ["Nothing tests how far the two crystals would react in time, or whether this interface could be grown. Other faces, endings or oxygen contents can give very different values."], "substrate": {"formula": "Cu3Au", "space_group": "Pm-3m", "lattice_lengths_A": [3.726, 3.726, 3.726], "face": "(111)", "cells_in_the_ending": 1, "outer_planes_before_relaxing": "Cu₃Au, Cu₃Au at 2.2 Å", "on_the_relaxed_bare_face": "each element's outermost atom lies at a depth of 0.0 Å for Au and 0.1 Å for Cu", "bare_work_function_eV": 5.0}, "film": {"formula": "YRh2", "space_group": "Fd-3m", "lattice_lengths_A": [7.482, 7.482, 7.482], "face": "(111)", "cells_in_the_ending": 1, "outer_planes_before_relaxing": "Y, Rh at 0.5 Å, Y at 1.1 Å, Rh₃ at 2.7 Å", "on_the_relaxed_bare_face": "each element's outermost atom lies at a depth of 0.0 Å for Y and 0.5 Å for Rh", "note": "The lattice lengths are the unstrained crystal's, and the bare levels the strained film's.", "bare_work_function_eV": 3.64}, "fit": "1 cell of YRh₂(111) on 1 of Cu₃Au(111), with [1-10] along [10-1], in 24.0 Å² and 42 atoms; the film is strained by −0.4% and −0.4% in the plane and +0.5% along its normal", "values": {"work_of_separation_J_per_m2": 3.26, "shortest_distance_across_A": 2.61, "contact_potential_eV": -1.36}, "standard_errors": {"work_of_separation_J_per_m2": 0.08, "contact_potential_eV": 0.13, "shortest_distance_across_A": 0.04}, "definitions": {"work_of_separation_J_per_m2": "The energy to part the interface into two relaxed slabs, with the film still strained.", "shortest_distance_across_A": "The shortest distance between an atom of the substrate and one of the film.", "contact_potential_eV": "The film's work function less the substrate's, on the bare faces that join.", "standard_errors": "Rough allowances for tied endings, a field in a slab, charge in r²SCAN's bands or a semimetal's gap on the k-mesh. They aren't statistical, and leave out the method's own error."}, "search": ["the learned potential PET-MAD, with D3's dispersion, relaxed 48 placings of 3 pairs of endings, and has a work of separation of 3.41 J/m² for this one", "Cu₃Au ends, before relaxing and in one cell of its face, in Cu₃Au, Cu₃Au at 2.2 Å", "YRh₂ ends, before relaxing and in one cell of its face, in Y, Rh at 0.5 Å, Y at 1.1 Å, Rh₃ at 2.7 Å"], "other_endings": ["in the same DFT with YRh₂ ending in Rh, Y at 0.5 Å, Rh₃ at 2.2 Å, which ranks 0.07 J/m² behind: contact potential −1.62 eV and work of separation 3.09 J/m², with a bare work function of 3.38 eV for YRh₂ and Rh–Cu nearest across (its joined cell's furthest atom, of Au, moved 0.39 Å)", "in the same DFT with YRh₂ ending in Y, Rh₃ at 1.6 Å, which ranks 1.14 J/m² behind: contact potential −2.57 eV and work of separation 2.02 J/m², with a bare work function of 2.43 eV for YRh₂ and Y–Cu nearest across (its joined cell's furthest atom, of Cu, moved 0.82 Å)", "another pair of endings ties with the first, in this ranking or in the potential's alone, so its values could have come first"], "bonding": "shortest distance across 2.61 Å (Y–Cu, the film's atom first); contacts within 1.17 times their covalent radii and 0.7 Å of both atoms' shortest: Y–Cu 29.1 per nm² at 2.61–3.23 Å, Rh–Cu 8.3 per nm² at 2.64 Å, Rh–Au 4.2 per nm² at 2.78 Å, Y–Au 12.5 per nm² at 3.24–3.25 Å", "structure": {"cell_A": [[5.269, 0.0, 0.0], [-2.635, 4.563, 0.0], [0.0, 0.0, 38.4]], "symbols": "Cu Cu Cu Au Cu Cu Cu Au Cu Cu Cu Au Cu Cu Cu Au Cu Cu Cu Au Cu Cu Cu Au Rh Rh Rh Y Rh Y Rh Rh Rh Y Rh Y Rh Rh Rh Y Rh Y", "substrate_atoms": 24, "positions_from_the_learned_potential_A": [[-1.36, 3.83, 7.35], [0.0, 1.47, 7.35], [1.36, 3.83, 7.35], [2.64, 1.52, 7.23], [3.94, 0.77, 9.43], [2.64, 3.03, 9.43], [1.33, 0.77, 9.43], [0.0, 3.04, 9.45], [1.32, 2.28, 11.57], [2.63, 0.0, 11.57], [3.95, 2.28, 11.57], [0.0, 0.0, 11.57], [-1.28, 3.78, 13.66], [-0.02, 1.53, 13.71], [1.3, 3.81, 13.71], [2.64, 1.52, 13.71], [3.88, 0.8, 16.03], [2.66, 3.17, 15.7], [1.21, 0.67, 15.7], [-0.0, 3.04, 15.91], [1.74, 2.02, 17.5], [0.16, 4.45, 18.25], [-1.14, 2.19, 18.24], [-2.5, 4.48, 18.19], [0.18, 4.44, 31.16], [-1.13, 2.18, 31.16], [-2.44, 4.44, 31.17], [1.51, 2.17, 29.98], [4.15, 0.64, 29.08], [-1.13, 3.69, 28.63], [0.21, 1.42, 26.98], [1.51, 3.67, 26.98], [2.81, 1.41, 26.98], [-1.12, 3.69, 25.35], [1.51, 2.16, 24.77], [4.14, 0.65, 24.32], [2.84, 2.94, 22.63], [1.51, 0.63, 22.62], [0.18, 2.93, 22.62], [4.12, 0.66, 21.1], [-1.11, 3.67, 20.41], [1.48, 2.19, 20.1]], "relaxed_positions_A": [[-1.36, 3.83, 7.35], [0.0, 1.47, 7.35], [1.36, 3.83, 7.35], [2.64, 1.52, 7.23], [3.94, 0.77, 9.43], [2.64, 3.03, 9.43], [1.33, 0.77, 9.43], [0.0, 3.04, 9.45], [1.32, 2.28, 11.57], [2.63, 0.0, 11.57], [3.95, 2.28, 11.57], [0.0, 0.0, 11.57], [-1.29, 3.79, 13.67], [-0.03, 1.54, 13.71], [1.29, 3.82, 13.71], [2.63, 1.52, 13.72], [3.81, 0.84, 16.09], [2.61, 3.2, 15.71], [1.17, 0.7, 15.71], [-0.04, 3.06, 15.93], [1.73, 2.04, 17.52], [0.16, 4.44, 18.28], [-1.13, 2.2, 18.28], [-2.51, 4.49, 18.22], [0.18, 4.44, 31.2], [-1.13, 2.18, 31.2], [-2.43, 4.44, 31.21], [1.51, 2.16, 30.02], [4.15, 0.64, 29.12], [-1.12, 3.68, 28.67], [0.21, 1.42, 27.02], [1.52, 3.67, 27.02], [2.81, 1.41, 27.02], [-1.12, 3.69, 25.39], [1.51, 2.16, 24.82], [4.15, 0.64, 24.36], [2.84, 2.93, 22.67], [1.51, 0.64, 22.67], [0.19, 2.93, 22.68], [4.13, 0.66, 21.12], [-1.1, 3.67, 20.47], [1.48, 2.18, 20.11]], "largest_force_eV_per_A": 0.022}, "run_times": ["structure search with the learned potential PET-MAD and D3 (42 atoms): 147 s on 16 vCPUs (AMD EPYC).", "r²SCAN+rVV10 relaxation of a slab in our DFT code, 5 runs (18 to 42 atoms): 35 to 119 s each on 16 vCPUs (AMD EPYC).", "r²SCAN+rVV10 single point of a slab in our DFT code, 5 runs (18 to 42 atoms): 27 to 222 s each on 16 vCPUs (AMD EPYC, Intel Xeon).", "r²SCAN+rVV10 relaxation of a slab in our DFT code, 2 runs (18 atoms): 72 to 88 s each on 16 vCPUs (AMD EPYC).", "r²SCAN+rVV10 single point of a slab in our DFT code, 2 runs (18 atoms): 44 to 65 s each on 16 vCPUs (AMD EPYC)."]}